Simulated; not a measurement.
{"formula": "YNi9Zn2", "space_group": "R-3m", "property": "plasma frequency and Fermi velocity", "method": {"name": "r²SCAN", "program": "The DFT code and BoltzTraP2 26.3.1", "known_error": "In our tests on 28 metals, its plasma frequencies missed the measured ones by 13% in the median and were mostly too high, most of all in the magnets Fe and FeSn, at 1.7 and 2.6 times the measured."}, "notes": ["BoltzTraP2 interpolated the bands from 396 irreducible k-points. The sums over the Fermi surface are at 300 K, without spin–orbit coupling. The plasma frequency is Drude's, unscreened. All electrons are taken to have one mean free path λ, which isn't calculated. Correlations that make electrons heavier are left out.", "These are the figures of the magnetic order that is given, and can change much with that order."], "caution": "The crystal's structure or ground state is in some doubt; see the notes after the results.", "structure": {"cell": {"a": 4.763, "c": 22.949}, "sites": [["Y", "3a", 0, 0, 0], ["Ni", "3b", 0, 0, 0.5], ["Ni", "6c", 0, 0, 0.3343], ["Ni", "18h", 0.1641, 0.8359, 0.2472], ["Zn", "6c", 0, 0, 0.1451]], "relaxed_in": "r²SCAN", "starting_structure": "a calculated one from the Alexandria database"}, "values": {"plasma_frequency_eV": 3.49, "rms_fermi_velocity_1e5_m_per_s": 2.89, "resistivity_times_mean_free_path_1e-16_ohm_m2": 13.6, "lowest_plasma_frequency_eV": 2.97, "highest_plasma_frequency_eV": 3.73, "resistivity_times_mean_free_path_along_best_axis_1e-16_ohm_m2": 12.3, "resistivity_times_mean_free_path_along_worst_axis_1e-16_ohm_m2": 17.0, "spin_polarisation_of_current_percent": 26}, "ground_state": {"method": "r²SCAN", "program": "dft", "energy_above_hull_meV_per_atom": 85, "magnetic_order": "ferromagnetic"}, "notes_on_the_results": {"notes": ["The plasma frequency is 3.73 eV in the ab plane and 2.97 along c, with a root mean square of 3.49.", "The resistivity times λ is 12.3 × 10⁻¹⁶ Ω m² in the ab plane and 17.0 along c, with a harmonic mean of 13.6.", "The mean plasma frequency is 2.77 eV for the majority spin and 2.13 eV for the minority spin, which add in squares. In these sums the two spins have 0.16 and 0.55 states per eV and atom, with root-mean-square velocities of 4.86 and 1.99 × 10⁵ m/s. With one relaxation time, the current's spin polarisation is 26%, in favour of the majority spin.", "The remaining notes are on the crystal's structure and ground state.", "Another structure of this formula, one from Alexandria in space group P4/mbm, lies 66 meV per atom below the crystal.", "DFT often gives a metal weak moments that the real one lacks, so this one's may not be real."]}, "run_times": {"this_property": ["r²SCAN single point with band energies, 5 runs (12 atoms, 784 k-points, spin-polarised): from 31 s (bands at 58 k-points) to 65 s (bands at 320 k-points) on 16 vCPUs (Intel Xeon), summing to 4.0 min.", "BoltzTraP2, band interpolation and Boltzmann transport, 3 runs (12 atoms, 22 bands): from 8 s (58 irreducible k-points) to 9 s (396 irreducible k-points) on 4 vCPUs (Intel Xeon), summing to 26 s.", "Together these used 67 vCPU-minutes."]}}